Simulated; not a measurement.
{"formula": "Nb5N6", "space_group": "P6_3/mcm", "property": "lattice thermal conductivity", "of": {"temperature_K": 600}, "method": {"name": "the phonons' Boltzmann equation with three-phonon, four-phonon and isotope scattering but none by electrons, and wave-like tunnelling between branches, on forces from r²SCAN", "program": "The DFT code, phono3py 4.13 and FourPhonon 1.3, with our own scripts for the force constants", "known_error": "In our test on six metals, against the lattice's part in published calculations that have the electrons' scattering, three came within 15% and three were about 2 to 4 times too high, and four carbides and nitrides that we checked for their high values were 4 to 9 times too high."}, "notes": ["The conductivity is a mean over directions, for the perfect lattice as it is at 0 K, whether or not that survives to this temperature.", "The force constants were fitted to the forces in 48 randomly displaced supercells, without the long-range forces of Born charges, which need a gap.", "In r²SCAN the crystal has no gap, or one of under 0.1 eV. Heat that electrons carry, which is most of a good metal's, is left out, and so is their scattering of phonons. In our test, InAs, InSb and black phosphorus, whose calculated gaps are under 0.1 eV, came within 13% of their measured conductivities. Cu, TiC and θ-TaN came within 15% of the lattice's part in published calculations that have that scattering, but W was 4 times as high. Al was about 2 to 3.5 times as high as published even without it.", "The strongest bonds set the cubic forces' share, which says little of a loosely held atom.", "The carriers' medians are weighted by the heat that each mode carries, and that of the free path needn't be the product of the other two. These medians follow whichever modes still carry the heat, so more scattering can raise them.", "Branches are counted from the lowest at each wavevector.", "The phonons' mesh has 405 wavevectors, and a listed mode's share of the heat is that of all its equivalent wavevectors together. The modes nearest Γ also stand for the longer waves that the mesh misses, so their shares, and those of the lowest frequencies, depend on the mesh. The four-phonon rates are sampled at random, so the lifetime and share of a mode that is scattered mostly that way can be far off.", "Tunnelling between branches is in the conductivity, and is left out of the shares of the heat and of the medians. Tunnelling isn't calculated again for any figure in grains, with one isotope or without four-phonon scattering.", "The grains' walls are taken to scatter every phonon.", "The heat capacity and the diffusivity too are the vibrations' alone.", "The supercells' electrons are smeared by 0.2 eV, which weakens any anomaly that comes from the Fermi surface.", "Wavevectors q are in the reciprocal axes of the conventional cell."], "values": {"conductivity_W_per_m_K": 5.7, "conductivity_by_axis_W_per_m_K": {"a": 5.9, "b": 5.9, "c": 5.3}, "isotopically_pure_conductivity_W_per_m_K": 5.7, "conductivity_in_100_nm_grains_W_per_m_K": 4.6, "lattice_thermal_diffusivity_mm2_per_s": 1.7, "isochoric_heat_capacity_MJ_per_m3_K": 3.42, "heat_carriers": {"median_free_path_nm": 13, "median_speed_km_per_s": 3.4, "median_lifetime_ps": 4.7, "percent_of_heat_capacity_that_carries_half_the_heat": 1.5}, "frequency_below_which_heat_is_carried_cm-1": {"50%": 137, "90%": 263}, "percent_of_heat_by_frequency_cm-1": {"0 to 50": 8, "50 to 100": 30, "100 to 150": 14, "150 to 200": 21, "200 to 250": 14, "250 to 300": 6, "300 to 350": 0, "350 to 400": 0, "400 to 450": 0, "450 to 500": 2, "over 500": 4}, "percent_of_heat_by_branch": {"1": 8, "2": 15, "3": 18, "4": 3, "5": 7, "6": 0, "7 to 66": 49}, "modes_that_carry_the_most_heat": [{"branch": 3, "at": "q = (1/9, 0, 0)", "equivalent_wavevectors": 6, "frequency_cm-1": 67, "speed_km_per_s": 7.7, "lifetime_ps": 15, "percent_of_heat": 8.1}, {"branch": 2, "at": "q = (1/9, 0, 0)", "equivalent_wavevectors": 6, "frequency_cm-1": 38, "speed_km_per_s": 4.5, "lifetime_ps": 21, "percent_of_heat": 4.0}, {"branch": 3, "at": "q = (1/9, 0, 1/5)", "equivalent_wavevectors": 12, "frequency_cm-1": 83, "speed_km_per_s": 7.4, "lifetime_ps": 4.5, "percent_of_heat": 3.7}, {"branch": 3, "at": "q = (0, 0, 1/5)", "equivalent_wavevectors": 2, "frequency_cm-1": 54, "speed_km_per_s": 8.4, "lifetime_ps": 19, "percent_of_heat": 3.2}, {"branch": 5, "at": "q = (1/9, 0, 2/5)", "equivalent_wavevectors": 12, "frequency_cm-1": 120, "speed_km_per_s": 6.8, "lifetime_ps": 6.0, "percent_of_heat": 3.2}, {"branch": 2, "at": "q = (1/9, 0, 1/5)", "equivalent_wavevectors": 12, "frequency_cm-1": 50, "speed_km_per_s": 4.6, "lifetime_ps": 10, "percent_of_heat": 3.1}, {"branch": 12, "at": "q = (1/9, 0, 2/5)", "equivalent_wavevectors": 12, "frequency_cm-1": 159, "speed_km_per_s": 5.8, "lifetime_ps": 6.3, "percent_of_heat": 2.2}, {"branch": 1, "at": "q = (1/9, 0, 1/5)", "equivalent_wavevectors": 12, "frequency_cm-1": 48, "speed_km_per_s": 4.4, "lifetime_ps": 6.4, "percent_of_heat": 1.8}], "heat_capacity_weighted_anharmonic_linewidth_percent_of_frequency": 1.6, "cubic_forces_at_classical_thermal_displacements_percent_of_harmonic": 17, "four_phonon_percent_of_heat_carrying_phonons_scattering": 20, "tunnelling_percent_of_conductivity": 7}, "structure": {"cell": {"a": 5.21, "c": 10.405}, "sites": [["Nb", "4d", "1/3", "2/3", 0], ["Nb", "6g", 0.3244, 0, 0.25], ["N", "12k", 0.3414, 0, 0.6221]], "relaxed_in": "r²SCAN", "starting_structure": "a measured one from the Crystallography Open Database"}, "ground_state": {"method": "r²SCAN", "program": "dft", "energy_above_hull_meV_per_atom": 0, "magnetic_order": "none"}, "notes_on_the_results": {"notes": ["The conductivity would be 37% higher without four-phonon scattering, and unchanged in the relaxation-time approximation.", "Our own correction for the longest sound waves, which phono3py's mesh samples poorly, gives 10% of the conductivity.", "A separate calculation of its harmonic spectrum, by frozen waves, found no imaginary mode at its own wavevectors."]}, "run_times": {"this_property": ["Drawing of randomly displaced supercells: 1 s on 4 vCPUs (Intel Xeon).", "r²SCAN single point, 52 runs: from 28 s (66 atoms, 30 k-points) to 5.0 min (110 atoms, 36 k-points) on 16 vCPUs, summing to 93 min.", "phono3py and FourPhonon, phonon Boltzmann transport with three-phonon scattering and randomly sampled four-phonon processes, after a fit of force constants to given forces (22 atoms, 405 three-phonon q-points): 5.6 min on 16 vCPUs (AMD EPYC).", "Together these used 26 vCPU-hours."]}}